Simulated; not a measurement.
{"material": "amorphous B₄₃P₂₉Si₂₈ oxide", "family": "silicate glasses and oxynitrides", "design": {"base": "B", "second": "Si", "second_percent": 28, "third": "P", "third_percent": 29, "fourth": null, "fourth_percent": 0, "nitrogen": 0}, "nominal_atomic_percent": {"B": 14.68, "O": 65.87, "P": 9.9, "Si": 9.56}, "method": "The learned potential PET-MAD-S 1.6 cooled 6 melts of about 98 atoms (starting temperature 4100 to 4500 K) at 110 to 120 K/ps, with its pressure corrected to DFT's, to 45% of their starting temperature, and then to 300 K in a few ps. r²SCAN+rVV10 then relaxed each glass's atoms and volume at 0 K. Springs kept the hot anions from pairing. So fast a quench leaves more disorder than a real glass has, and the composition may really crystallise or unmix. VASP then calculated the cells in r²SCAN+rVV10 at one k-point, without spin. A cell counts as relaxed if no force is over 0.15 eV/Å. A learned potential proposes how the ions follow a strain or a field, and directions in which it slides are pinned. That can leave one cell's modulus a fifth too high. The moduli are Voigt's averages, an upper bound. Neighbours are counted within 1.32 times the cation's usual distance to its three nearest anions, and their means are over the cations. The mean bond length averages each kind of bond's median. The formation energy is from the elements' crystals and molecules, whose runs had their own cutoff and k-meshes, with no correction. The electrons' responses are plain r²SCAN's. The spectrum is of independent electrons on a finer mesh, with the empty bands raised by HSE06's shift. Tauc's line is fitted where α is 30,000 to 200,000 per cm, and no gap is given where it ends well below the cells' lowest transitions. The index is at 633 nm, from ε∞ in a finite field, with that spectrum's dispersion.", "check_against_measurements": {"summary": "Against measurements on dense films and bulk glasses of oxides and oxynitrides, this method's mean error, and its root-mean-square error in a change, were: density 1% low and 5% (45 cases); Young's modulus 18% low and 21% (29 cases); index 1% high and 3% (34 cases); dielectric constant κ 3% low and 37% (76 cases); Tauc gap 13% low and 23% (31 cases, and 1 with no value). Over amorphous materials of all sorts, they were 1% high and 2% for 50 bond lengths, and 1% high and 13% for 53 coordination numbers. No formation energy or thermal conductivity was compared.", "properties": {"density": {"bar": "met", "least_change_taken_as_resolved": "12%"}, "Young's modulus": {"bar": "missed, with an error in a change of 21% (23% among films), against a bar of 11% and 64% for predicting no change", "least_change_taken_as_resolved": "26%"}, "refractive index": {"bar": "missed, with an error in a change of 4.1% among films, against a bar of 3.5% and 19% for predicting no change", "least_change_taken_as_resolved": "7%"}, "dielectric constant κ": {"bar": "missed, with an error in a change of 37% (45% among films), against a bar of 15% and 90% for predicting no change", "least_change_taken_as_resolved": "57%"}, "Tauc gap": {"bar": "missed, with an error in a change of 23%, against a bar of 9% and 39% for predicting no change", "least_change_taken_as_resolved": "26%"}, "mean bond length": {"bar": "missed, with an error in a change of 2.7% among films, against a bar of 2% and 22% for predicting no change", "least_change_taken_as_resolved": "4%"}, "mean coordination number": {"bar": "missed, with an error in a change of 13% (15% among films), against a bar of 10% and 69% for predicting no change", "least_change_taken_as_resolved": "17%"}}}, "density_g_per_cm3": {"mean": 2.27, "standard_error": 0.046, "cells": 6}, "youngs_modulus_gpa": {"mean": 53.423, "standard_error": 4.73, "cells": 6}, "refractive_index": {"mean": 1.49, "standard_error": 0.013, "cells": 4}, "static_dielectric_constant": {"mean": 4.096, "standard_error": 0.127, "cells": 4}, "tauc_gap_ev": {"mean": 7.664, "standard_error": 0.111, "cells": 4}, "mean_coordination": {"mean": 3.7, "standard_error": 0.023, "cells": 6}, "mean_bond_length_angstrom": {"mean": 1.506, "standard_error": 0.001, "cells": 6}, "formation_energy_ev_per_atom": {"mean": -2.551, "standard_error": 0.009, "cells": 6}, "reuss_lower_bound_on_youngs_modulus_gpa": 41.517, "neighbours": {"B": {"O": {"number": 3.267, "median_distance_angstrom": 1.383}}, "O": {"B": {"number": 0.728, "median_distance_angstrom": 1.383}, "P": {"number": 0.601, "median_distance_angstrom": 1.543}, "Si": {"number": 0.588, "median_distance_angstrom": 1.62}}, "P": {"O": {"number": 4.0, "median_distance_angstrom": 1.543}}, "Si": {"O": {"number": 4.054, "median_distance_angstrom": 1.62}}}, "spectrum": {"note": "Near and below the gap it includes the defect states that so fast a quench leaves.", "photon_energy_ev": [6.7, 7.2, 7.7, 8.2, 8.7, 9.2, 9.7, 10.2, 10.7], "epsilon_2": [0.001, 0.009, 0.038, 0.09, 0.215, 0.444, 0.802, 1.339, 1.76]}, "notes_on_the_results": {"remarks": ["HSE06's highest filled and lowest empty levels at Γ, which may be a defect's, lie 6.92, 6.64, 7.03, 6.51 eV apart in the cells. It puts the six levels on each side of the gap 1.13 eV further apart, on average, than r²SCAN does.", "Tauc's line is fitted to the cells' mean r²SCAN spectrum of independent electrons, raised by that much, where α is 30,000 to 200,000 cm⁻¹. α first reaches 10,000 cm⁻¹ at 7.80 eV and 100,000 cm⁻¹ at 9.10 eV.", "The cells' own indices are 1.493, 1.503, 1.511, 1.453, and those cells' mean density is 2.238 g/cm³."]}, "run_times": ["melt and quench on the learned potential PET-MAD-S 1.6 (with VASP's single points, to correct its pressure), 6 runs (97 to 99 atoms): 4,687 to 9,972 s each on 4 vCPUs (AMD EPYC).", "r²SCAN+rVV10 relaxation in VASP, 6 runs (97 to 99 atoms): 243 to 1,119 s each on 16 vCPUs (AMD EPYC, Intel Xeon).", "r²SCAN response to a field in VASP, 4 runs (97 to 99 atoms): 962 to 1,673 s each on 16 vCPUs (AMD EPYC).", "r²SCAN response to a field in VASP (again, by damped steps, as the Born charges had missed their sum rule), 2 runs (97 atoms): 2,009 to 2,806 s each on 16 vCPUs (AMD EPYC).", "r²SCAN+rVV10 force constants in VASP, 4 runs (97 to 99 atoms): 542 to 876 s each on 16 vCPUs (AMD EPYC, Intel Xeon).", "r²SCAN+rVV10 elastic constants in VASP, 6 runs (97 to 99 atoms): 725 to 1,118 s each on 16 vCPUs (AMD EPYC).", "HSE06 levels in VASP, 4 runs (97 to 99 atoms): 108 to 166 s each on 16 vCPUs (AMD EPYC, Intel Xeon).", "r²SCAN optical spectrum in VASP, 4 runs (97 to 99 atoms): 370 to 630 s each on 16 vCPUs (AMD EPYC, Intel Xeon)."]}